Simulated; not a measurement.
{"formula": "MgSnAs2", "space_group": "I-42d", "property": "electronic permittivity and Born charges", "method": {"name": "HSE06 perturbation theory, with the ions held, on the structure from r²SCAN+rVV10", "program": "dft", "known_error": "In our tests of HSE06 on 19 crystals without moments, the electronic permittivity was typically 2% from the measured one, and at worst 35% too low."}, "notes": ["The structure's stability wasn't tested in HSE06.", "The values leave out spin–orbit coupling."], "caution": "Some of these results are doubtful; see the notes after them.", "structure": {"cell": {"a": 6.074, "c": 11.864}, "sites": [["Mg", "4a", 0, 0, 0], ["Sn", "4b", 0, 0, 0.5], ["As", "8d", 0.2498, 0.25, 0.125]], "relaxed_in": "r²SCAN+rVV10", "starting_structure": "a calculated one from the Materials Project"}, "values": {"electronic_permittivity": null, "refractive_index": null, "principal_refractive_indices": null, "birefringence": null, "reflectance_below_the_gap": null, "electronic_polarisability_Å3_per_formula_unit": null, "electronic_permittivity_tensor": null, "born_charges_e": null}, "ground_state": {"method": "r²SCAN+rVV10", "program": "dft", "energy_above_hull_meV_per_atom": 0, "magnetic_order": "none"}, "notes_on_the_results": {"notes": ["The numbers that follow are only as calculated, and are too unsure to count as results. The response to a field didn't converge with the k-points of our usual mesh, and no finer one was run.", "Electronic permittivity ε∞, with the ions held: 8.49 in the plane of a and b and 9.10 along c, with a mean of 8.69. Well below the gap and above the vibrations, the mean gives a refractive index of 2.949, and the birefringence is 0.102, with the higher index for a field along c.", "Born charges in e, as means over directions: Mg +1.87 (principal values +1.59, +2.01 and +2.01), Sn +2.43, As −2.15.", "Where the gap without exact exchange is narrow or closed, as it is here, HSE06's electronic permittivity can be far off.", "The remaining notes are on the crystal's structure and ground state.", "At its size, the gap in r²SCAN+rVV10 is typically 20 to 40% too narrow, by our tests, and can be under half the real one."]}, "run_times": {"this_property": ["HSE06 single point (8 atoms, 36 k-points): 46 s on 16 vCPUs (Intel Xeon).", "HSE06 DFPT permittivity and Born charges with their ground state (8 atoms, 36 k-points): 20 min on 16 vCPUs (Intel Xeon).", "Together these used 5.5 vCPU-hours."]}}